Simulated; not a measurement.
{"formula": "K2NbO3F", "space_group": "I4mm", "property": "Bader charges", "method": {"name": "r²SCAN, with Bader's analysis of the density", "program": "our DFT code", "known_error": "In our tests on over 100 crystals, our DFT code's and VASP's mean charges of an element differed by 0.01 e in the median, and by about 0.3 e at most, in perchlorates, where our DFT code's match a calculation with all the electrons."}, "notes": ["Sites are numbered by element in the order of the structure's list, and are given only where an element's atoms differ by 0.05 e or more.", "A Bader charge is not an oxidation state: in a salt it's usually smaller, and in an alloy it also counts how the atoms share the space.", "Our own script averages the atoms' charges, and gives any maximum of the density on a bond between two like atoms of a non-metal or metalloid to those atoms.", "The remaining notes are on the crystal's structure and ground state.", "The gap in r²SCAN is typically 20 to 30% too narrow, by our tests."], "values": {"mean_charges_e": {"K": 0.86, "Nb": 2.84, "O": -1.24, "F": -0.85}, "charges_of_unlike_sites_e": {"O1": -1.19, "O2": -1.26}, "mean_basin_volumes_Å3": {"K": 18.7, "Nb": 9.1, "O": 14.8, "F": 16.1}}, "structure": {"cell": {"a": 3.957, "c": 13.704}, "sites": [["K", "2a", 0, 0, 0], ["K", "2a", 0, 0, 0.3065], ["Nb", "2a", 0, 0, 0.6454], ["O", "2a", 0, 0, 0.5128], ["O", "4b", 0, 0.5, 0.1621], ["F", "2a", 0, 0, 0.81]], "relaxed_in": "r²SCAN", "starting_structure": "a calculated one from the Materials Project"}, "ground_state": {"method": "r²SCAN", "program": "our DFT code", "energy_above_hull_meV_per_atom": 0, "magnetic_order": "none"}, "run_times": {"this_property": ["Our DFT code, r²SCAN single point with Bader charges (7 atoms, 400 k-points): 18 s on 4 vCPUs (Intel Xeon)."]}}